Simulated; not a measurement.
{"formula": "Cu2ZnSiTe3S", "space_group": "Cm", "property": "point defect", "of": {"defect": "N on S's site"}, "method": {"name": "r²SCAN supercell at one k-point, searched from several starting structures in PBEsol, corrected for its size, and set against HSE06's band edges", "program": "VASP 6.6.1, with our DFT code for the band edges and the permittivity, and pydefect 0.10.1 for the correction", "known_error": "Twenty-four acceptors' levels were 0.26 eV from measured ones on average, and mostly too deep; formation energies were 0.5 eV off for Schottky and Frenkel pairs, nearly all in halides, and a like calculation of neutral oxygen vacancies was 0.8 eV off."}, "notes": ["Charges from +1 to −1 were calculated, in a supercell of 48 atoms whose images lie 10.8 Å apart. There, at one mean-value k-point, away from Γ, VASP relaxed ten defect structures with PBEsol, and then, with r²SCAN, the best at each charge that the defect held. A relaxation stops, often at its first step in the second functional, once it is predicted to gain under 4 meV more in the first or 8 meV in the second, and that gain is counted. One that runs out of steps may have up to 50 meV left. The size correction (after Kumagai and Oba) uses a static permittivity of 11.8 to 12.3 by axis.", "N₂ is taken as no richer than at 1000 K and 1 bar, and all else is at 0 K.", "Only the nearest neighbours are listed, so longer bonds may be left out.", "The remaining notes are on the crystal's structure and ground state.", "r²SCAN puts Cu's and Ag's filled d levels too high, so such a compound's gap is typically 0.6 to 1.1 eV too narrow, and can close."], "caution": "Some of these results are doubtful; see the notes after them.", "values": {"host_band_gap_eV": 1.11, "stable_charges": [0, -1], "transition_levels": [{"charges": "0/-1", "above_valence_band_eV": 0.03, "below_conduction_band_eV": 1.07, "kind": "shallow acceptor"}], "formation_energy_with_fermi_level_at_valence_band_top_eV": {"0": 2.98, "-1": 3.02}, "formation_energy_with_fermi_level_in_mid_gap_eV": 2.46, "growth_for_these_energies": {"favours_the_defect": "most", "chemical_potentials_from_elements_at_0_K_eV": {"N": -2.11, "S": -1.05}, "in_equilibrium_with": ["the phases into which the crystal would decompose, in its place", "solid Cu₄Si from our own calculations", "solid SiS₂ from the Materials Project", "solid ZnTe from the Materials Project", "solid Cu₃SiTe₄ from Alexandria", "solid Cu₂ZnSiS₄ from the Materials Project", "solid Si₃N₄ from the Materials Project"]}}, "structure": {"cell": {"a": 8.15, "b": 8.236, "c": 7.008, "beta": 124.71}, "sites": [["Cu", "4b", 0, 0.2234, 0], ["Zn", "2a", 0.4683, 0, 0.4627], ["Si", "2a", 0.0046, 0, 0.4626], ["Te", "2a", 0.6222, 0, 0.2084], ["Te", "4b", 0.12, 0.2422, 0.7334], ["S", "2a", 0.1074, 0, 0.2331]], "relaxed_in": "r²SCAN", "starting_structure": "a calculated one from the Open Quantum Materials Database"}, "ground_state": {"method": "r²SCAN", "program": "our DFT code", "energy_above_hull_meV_per_atom": 48, "magnetic_order": "none"}, "notes_on_the_results": {"notes": ["Aligned by the mean electrostatic potential, HSE06's valence-band top lies 0.45 eV below r²SCAN's, and its conduction-band bottom 0.09 eV above r²SCAN's, whose gap is 0.56 eV with the supercell's settings. These values leave out spin–orbit coupling, which narrows the ground state's gap by 0.06 eV. Unless it is said below, a deep level stays put while those edges move, so its depth changes by that edge's shift.", "The level (0/−1) is shallow: no deeper state of its hole was found by a search that began in PBEsol, and a hydrogen-like model with a calculated band mass of 0.35 free-electron masses binds it by roughly 0.033 eV.", "At a charge of −1, it has 1 Si at 1.70 Å, 2 Cu at 1.99 Å and 1 Zn at 2.00 Å, where S had 1 Si at 2.20 Å, 2 Cu at 2.28 Å and 1 Zn at 2.42 Å.", "These energies put the crystal 48 meV per atom above its competing phases of other formulas, so it is taken as level with them, which narrows the chemical potentials' range or fixes them.", "At a charge of −1 at least one starting structure didn't settle, or rearranged the whole cell, and is left out.", "With the Fermi level at the valence-band top, the formation energy is 8.51 eV at a charge of +1. By these runs that charge is never stable, and in a larger cell the defect may not keep it."]}, "run_times": {"this_property": ["Our DFT code, r²SCAN single point (8 atoms, 60 k-points): 8 s on 4 vCPUs (Intel Xeon 6975P-C).", "Our DFT code, HSE06 single point with band energies (8 atoms, 75 k-points, bands at 3 k-points): 1.8 min on 16 vCPUs (AMD EPYC).", "Our DFT code, r²SCAN single point with band energies (8 atoms, 100 k-points, bands at 4 k-points): 17 s on 4 vCPUs (Intel Xeon Platinum 8488C).", "Our DFT code, r²SCAN DFPT Γ-point phonons, permittivity and Born charges with their ground state (8 atoms, 200 k-points, further k-points of its own for the field's response): 2.2 min on 16 vCPUs (AMD EPYC).", "pydefect, finite-size charge corrections, 9 runs: 2 s each on 4 vCPUs, summing to 18 s.", "Its runs, timed or not, include those on the perfect crystal, and any on an element, but not those behind its hull of competing phases."]}}